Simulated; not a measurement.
{"formula": "Ti2V2C3", "space_group": "C2/m", "property": "orbital make-up of the electronic states", "method": {"name": "r²SCAN, with Löwdin's projections of the states", "program": "our DFT code", "known_error": "In our tests on 61 crystals, our DFT code and VASP agreed within 0.05 eV on a centre and 1 point on a share nine times in ten, but another choice of orbitals often changes a share by 10 to 60% of itself, and typically moves a centre by 0.1 eV, or by 0.3 for an early metal's d and 0.7 for a metal's p."}, "notes": ["Our DFT code projects the states on free atoms' orbitals, made orthogonal by Löwdin's method, and our own script averages over energy, so counts and shares are approximate.", "A shell's centre is the mean energy of the middle 80% of its filled states, over all its element's atoms, and its marks are the means around their 10% and 90% points. Its count includes its share of the bonds, so a formally empty shell has one too.", "Energies are from the Fermi level, and states are counted down to −17 eV. A shell may have gaps between its marks, so its centre is a mean and needn't be a level. Weight in a distant band can pull a mark far out, and the centre too.", "Densities of states are of both spins, and are converged to about 5%, except beside narrow peaks and in dips. Those at the Fermi level are averaged over about 0.1 eV, so beside a steep edge they take in its tail.", "The rest of the states lies in shells that aren't named, such as most elements' outer s, or in no orbital, as between the atoms. Most metals' empty p shells aren't projected on, so their neighbours' counts and shares take in part of that weight."], "caution": "The crystal's structure or ground state is in some doubt; see the notes after the results.", "values": {"filled_shells": {"Ti 3d": {"electrons_per_atom": 2.8, "centre_eV": -2.9, "lower_mark_eV": null, "upper_mark_eV": -0.6}, "V 3d": {"electrons_per_atom": 3.8, "centre_eV": -2.79, "lower_mark_eV": -6.9, "upper_mark_eV": -0.5}, "C 2p": {"electrons_per_atom": 3.3, "centre_eV": -4.01, "lower_mark_eV": -5.7, "upper_mark_eV": -2.3}}, "states_at_the_fermi_level_per_eV_per_atom": 0.36, "mean_states_per_eV_per_atom_in_ranges_from_the_fermi_level": {"−1.5 to 0 eV": 0.51, "−0.3 to 0 eV": 0.34, "0 to 0.3 eV": 0.44, "0 to 1.5 eV": 0.62}, "shares_at_the_fermi_level_percent": {"V 3d": 56, "Ti 3d": 33, "C 2p": 7, "the rest": 4}, "states_at_the_fermi_level_per_eV_per_atom_of_its_element": {"Ti 3d": 0.42, "V 3d": 0.7, "C 2p": 0.06}}, "structure": {"cell": {"a": 10.795, "b": 3.04, "c": 5.107, "beta": 115.81}, "sites": [["Ti", "4i", 0.372, 0, 0.7075], ["V", "4i", 0.135, 0, 0.8261], ["C", "2a", 0, 0, 0], ["C", "4i", 0.2672, 0, 0.2547]], "relaxed_in": "r²SCAN", "starting_structure": "a calculated one from the Alexandria database"}, "ground_state": {"method": "r²SCAN", "program": "our DFT code", "energy_above_hull_meV_per_atom": 89, "magnetic_order": "none"}, "notes_on_the_results": {"notes": ["Part of Ti 3d lies far down, among the s bands, which pull its lower mark down to −7.8 eV, so that isn't given as a value.", "Within 1.5 eV of the Fermi level the density of states, per eV and atom and averaged over about 0.1 eV, is highest (1.00) at the upper end of that range. Within 1.5 eV of the Fermi level it is lowest (0.33) at −0.15 eV.", "The remaining notes are on the crystal's structure and ground state.", "The crystal lies 89 meV per atom above another structure of this formula, one from Alexandria in space group C2/m too but with its atoms arranged differently."]}, "run_times": {"this_property": ["Our DFT code, r²SCAN single point with density of states (7 atoms, 1,152 k-points, 7,406-point k-mesh for the density of states): 33 s on 16 vCPUs (AMD EPYC)."]}}